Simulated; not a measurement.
{"material": "amorphous Hf₆₄La₃₆ oxynitride with 13% N", "family": "amorphous high-κ oxides", "design": {"base": "Hf", "second": "La", "second_percent": 36, "third": null, "third_percent": 0, "fourth": null, "fourth_percent": 0, "nitrogen": 13}, "nominal_atomic_percent": {"Hf": 23.63, "La": 13.29, "N": 8.2, "O": 54.88}, "method": "One cell of this glass, which learned potentials quenched from the melt and DFT then relaxed. One cell's values scatter about the glass's. Springs kept the hot anions from pairing. So fast a quench leaves more disorder than a real glass has, and the composition may really crystallise or unmix. VASP then calculated the cells in r²SCAN+rVV10 at one k-point, without spin. A cell counts as relaxed if no force is over 0.15 eV/Å. A learned potential proposes how the ions follow a strain or a field, and directions in which it slides are pinned. That can leave one cell's modulus a fifth too high. The moduli are Voigt's averages, an upper bound. Neighbours are counted within 1.32 times the cation's usual distance to its three nearest anions, and their means are over the cations. The mean bond length averages each kind of bond's median. The formation energy is from the elements' crystals and molecules, whose runs had their own cutoff and k-meshes, with no correction. The electrons' responses are plain r²SCAN's. The spectrum is of independent electrons on a finer mesh, with the empty bands raised by HSE06's shift. Tauc's line is fitted where α is 30,000 to 200,000 per cm, and no gap is given where it ends well below the cells' lowest transitions. The index is at 633 nm, from ε∞ in a finite field, with that spectrum's dispersion.", "check_against_measurements": {"summary": "Against measurements on dense films and bulk glasses of oxides and oxynitrides, this method's mean error, and its root-mean-square error in a change, were: density 1% low and 5% (45 cases); Young's modulus 18% low and 21% (29 cases); index 1% high and 3% (34 cases); dielectric constant κ 3% low and 37% (76 cases); Tauc gap 13% low and 23% (31 cases, and 1 with no value). Over amorphous materials of all sorts, they were 1% high and 2% for 50 bond lengths, and 1% high and 13% for 53 coordination numbers. No formation energy or thermal conductivity was compared.", "properties": {"density": {"bar": "met", "least_change_taken_as_resolved": "12%"}, "Young's modulus": {"bar": "missed, with an error in a change of 21% (23% among films), against a bar of 11% and 64% for predicting no change", "least_change_taken_as_resolved": "26%"}, "refractive index": {"bar": "missed, with an error in a change of 4.1% among films, against a bar of 3.5% and 19% for predicting no change", "least_change_taken_as_resolved": "7%"}, "dielectric constant κ": {"bar": "missed, with an error in a change of 37% (45% among films), against a bar of 15% and 90% for predicting no change", "least_change_taken_as_resolved": "57%"}, "Tauc gap": {"bar": "missed, with an error in a change of 23%, against a bar of 9% and 39% for predicting no change", "least_change_taken_as_resolved": "26%"}, "mean bond length": {"bar": "missed, with an error in a change of 2.7% among films, against a bar of 2% and 22% for predicting no change", "least_change_taken_as_resolved": "4%"}, "mean coordination number": {"bar": "missed, with an error in a change of 13% (15% among films), against a bar of 10% and 69% for predicting no change", "least_change_taken_as_resolved": "17%"}}}, "known_limit": "In the comparison with measurements, five of nine films with much La or Zr had a calculated κ of 1.6 to 1.8 times the measured one, though two of LaLuO₃ had a third too little. So a rise in κ that comes from adding either may not be real.", "atoms_in_the_cell": {"Hf": 24, "La": 14, "N": 8, "O": 57}, "density_g_per_cm3": 8.268, "youngs_modulus_gpa": 106.86, "mean_coordination": 6.447, "mean_bond_length_angstrom": 2.271, "formation_energy_ev_per_atom": -3.469, "static_dielectric_constant": 22.73, "refractive_index": 2.176, "tauc_gap_ev": 3.643, "bulk_modulus_gpa": 115.24, "shear_modulus_gpa": 39.712, "electronic_dielectric_constant": 4.549, "hse06_gap_between_levels_at_gamma_ev": 3.702, "failures": [], "structure_from_the_learned_potential": {"cubic_cell_side_angstrom": 11.353, "positions_angstrom": {"Hf": [[5.727, 10.327, 5.961], [0.131, 0.79, 1.083], [2.871, 9.01, 3.594], [4.451, 5.91, 4.125], [9.743, 10.327, 10.657], [0.757, 3.654, 7.623], [8.883, 2.903, 6.228], [9.849, 3.15, 2.737], [8.942, 6.694, 10.648], [0.54, 7.539, 8.233], [11.28, 4.973, 0.633], [3.186, 2.067, 5.821], [4.297, 0.895, 2.365], [3.776, 11.338, 8.259], [0.2, 9.017, 5.359], [0.379, 0.123, 8.431], [5.831, 5.923, 10.053], [5.777, 8.907, 9.44], [8.223, 8.79, 4.373], [6.331, 3.505, 4.484], [8.725, 10.896, 6.997], [6.677, 2.238, 8.286], [3.556, 8.011, 7.155], [5.835, 0.341, 10.798]], "La": [[6.179, 3.472, 0.899], [8.112, 5.788, 2.742], [2.198, 9.477, 10.758], [3.076, 6.319, 0.952], [2.725, 2.701, 10.434], [9.418, 2.554, 10.458], [4.716, 4.771, 7.18], [0.253, 0.883, 5.141], [11.123, 8.196, 1.872], [1.852, 3.259, 2.791], [7.864, 0.735, 2.829], [8.552, 6.797, 7.081], [0.576, 5.629, 5.04], [5.78, 8.945, 1.609]], "N": [[4.437, 10.308, 10.224], [7.78, 9.153, 6.408], [11.121, 4.74, 2.833], [8.426, 3.484, 4.237], [6.758, 3.097, 6.444], [5.848, 1.971, 3.149], [8.405, 3.188, 1.396], [4.834, 9.58, 7.71]], "O": [[11.159, 0.773, 10.364], [4.566, 0.626, 6.304], [7.586, 8.081, 2.594], [0.876, 6.731, 0.254], [8.634, 2.502, 8.236], [1.66, 8.622, 6.746], [10.754, 7.465, 6.417], [5.782, 4.894, 2.847], [4.829, 1.474, 9.064], [10.729, 1.288, 2.984], [2.979, 1.432, 3.901], [6.786, 10.317, 4.15], [6.224, 4.244, 8.968], [4.382, 7.527, 2.968], [9.893, 4.875, 10.512], [10.282, 4.35, 6.551], [10.016, 9.507, 3.994], [3.456, 6.423, 5.856], [6.073, 5.584, 5.331], [2.081, 0.495, 6.971], [9.116, 0.965, 5.557], [1.334, 3.112, 5.383], [4.09, 10.307, 2.7], [4.945, 6.88, 8.332], [7.224, 5.758, 0.164], [4.18, 9.073, 5.28], [9.251, 0.277, 0.74], [1.441, 10.279, 4.31], [6.177, 11.247, 1.382], [0.125, 10.138, 0.658], [5.049, 7.677, 10.991], [7.157, 10.144, 10.257], [4.547, 1.732, 0.506], [2.245, 8.578, 1.681], [10.877, 10.502, 6.637], [1.082, 7.707, 4.027], [2.774, 5.297, 3.198], [0.226, 9.512, 9.274], [2.455, 7.857, 8.998], [4.409, 4.819, 10.967], [9.481, 11.093, 8.801], [9.353, 8.542, 11.352], [7.353, 7.276, 9.347], [7.079, 1.888, 10.367], [4.224, 3.667, 5.096], [1.123, 5.682, 7.551], [1.942, 4.287, 0.712], [11.125, 2.809, 0.891], [8.725, 6.893, 4.739], [2.165, 0.231, 9.485], [9.763, 6.375, 1.221], [6.913, 0.295, 7.364], [2.08, 1.186, 1.319], [0.758, 3.424, 9.54], [11.134, 1.813, 7.394], [2.841, 3.18, 7.616], [10.032, 7.066, 8.926]]}}, "structure_relaxed_by_dft": {"cubic_cell_side_angstrom": 11.336, "positions_angstrom": {"Hf": [[5.73, 10.299, 5.957], [0.14, 0.782, 1.077], [2.86, 8.981, 3.604], [4.46, 5.888, 4.128], [9.7, 10.314, 10.654], [0.769, 3.672, 7.612], [8.889, 2.88, 6.231], [9.844, 3.136, 2.7], [8.923, 6.687, 10.623], [0.534, 7.539, 8.24], [11.273, 4.953, 0.571], [3.196, 2.074, 5.817], [4.273, 0.879, 2.351], [3.759, 11.321, 8.245], [0.197, 9.017, 5.369], [0.357, 0.139, 8.428], [5.813, 5.924, 10.05], [5.756, 8.878, 9.417], [8.23, 8.751, 4.367], [6.346, 3.492, 4.469], [8.708, 10.874, 6.991], [6.664, 2.237, 8.28], [3.544, 8.001, 7.139], [5.826, 0.344, 10.78]], "La": [[6.182, 3.465, 0.878], [8.118, 5.768, 2.712], [2.189, 9.454, 10.755], [3.075, 6.303, 0.957], [2.756, 2.711, 10.4], [9.405, 2.545, 10.43], [4.741, 4.775, 7.162], [0.266, 0.882, 5.133], [11.105, 8.161, 1.869], [1.859, 3.261, 2.788], [7.851, 0.696, 2.87], [8.538, 6.711, 7.059], [0.43, 5.626, 5.017], [5.775, 8.934, 1.627]], "N": [[4.423, 10.304, 10.191], [7.759, 9.123, 6.391], [11.101, 4.745, 2.808], [8.443, 3.426, 4.232], [6.768, 3.11, 6.445], [5.838, 1.948, 3.162], [8.421, 3.296, 1.354], [4.824, 9.565, 7.692]], "O": [[11.12, 0.768, 10.351], [4.558, 0.628, 6.3], [7.606, 8.052, 2.581], [0.874, 6.725, 0.192], [8.622, 2.423, 8.214], [1.657, 8.638, 6.757], [10.731, 7.488, 6.445], [5.817, 4.868, 2.856], [4.82, 1.469, 9.053], [10.743, 1.285, 2.972], [2.972, 1.442, 3.908], [6.765, 10.255, 4.102], [6.236, 4.251, 8.965], [4.369, 7.512, 2.968], [9.87, 4.864, 10.445], [10.219, 4.397, 6.578], [10.002, 9.514, 3.993], [3.484, 6.417, 5.849], [6.118, 5.605, 5.33], [2.066, 0.538, 6.961], [9.078, 0.929, 5.523], [1.316, 3.115, 5.397], [4.041, 10.28, 2.679], [4.927, 6.877, 8.341], [7.211, 5.768, 0.171], [4.173, 9.055, 5.27], [9.233, 0.295, 0.77], [1.456, 10.27, 4.342], [6.129, 11.238, 1.392], [0.108, 10.12, 0.668], [5.016, 7.664, 11.002], [7.136, 10.118, 10.27], [4.537, 1.739, 0.506], [2.213, 8.544, 1.69], [10.853, 10.502, 6.644], [1.059, 7.697, 4.038], [2.804, 5.281, 3.161], [0.203, 9.507, 9.267], [2.454, 7.864, 8.995], [4.408, 4.789, 10.958], [9.446, 11.069, 8.803], [9.327, 8.523, 0.0], [7.331, 7.273, 9.33], [7.07, 1.898, 10.371], [4.243, 3.678, 5.075], [1.112, 5.689, 7.536], [1.938, 4.27, 0.693], [11.111, 2.8, 0.883], [8.845, 6.864, 4.696], [2.144, 0.247, 9.471], [9.775, 6.346, 1.181], [6.888, 0.287, 7.351], [2.088, 1.172, 1.327], [0.752, 3.421, 9.532], [11.08, 1.84, 7.369], [2.855, 3.202, 7.62], [10.006, 7.051, 8.909]]}}, "run_times": ["melt and quench on the learned potential PET-MAD-S 1.6 (with VASP's single points, to correct its pressure), 6 runs (95 to 103 atoms): 8,740 to 11,144 s each on 4 vCPUs (AMD EPYC).", "r²SCAN+rVV10 relaxation in VASP, 6 runs (95 to 103 atoms): 764 to 3,774 s each on 16 vCPUs (AMD EPYC, Intel Xeon).", "r²SCAN response to a field in VASP, 4 runs (95 to 103 atoms): 1,584 to 3,438 s each on 16 vCPUs (AMD EPYC, Intel Xeon).", "r²SCAN+rVV10 force constants in VASP, 4 runs (95 to 103 atoms): 1,071 to 1,984 s each on 16 vCPUs (AMD EPYC).", "r²SCAN+rVV10 elastic constants in VASP, 6 runs (95 to 103 atoms): 1,232 to 4,653 s each on 16 vCPUs (AMD EPYC, Intel Xeon).", "HSE06 levels in VASP, 4 runs (95 to 103 atoms): 333 to 595 s each on 16 vCPUs (AMD EPYC, Intel Xeon).", "r²SCAN optical spectrum in VASP, 4 runs (95 to 103 atoms): 1,109 to 1,623 s each on 16 vCPUs (AMD EPYC)."]}